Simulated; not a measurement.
{"formula": "Na2Cd(SO4)2·2H2O", "space_group": "P2_1/c", "property": "lattice thermal conductivity", "of": {"temperature_K": 600}, "method": {"name": "the phonons' Boltzmann equation with three-phonon, four-phonon and isotope scattering, and wave-like tunnelling between branches, on forces from r²SCAN", "program": "The DFT code, phono3py 4.13 and FourPhonon 1.3, with our own scripts for the force constants", "known_error": "In our tests near 300 K, some in PBEsol, crystals that were too anharmonic for this method or had imaginary modes came out at 0.3 to 4 times the measured value."}, "notes": ["An element's sites are numbered in the order in which the structure lists them.", "Wavevectors q are in the reciprocal axes of the conventional cell.", "The remaining notes are on the crystal's structure and ground state.", "The gap in r²SCAN is typically 20 to 30% too narrow, by our tests."], "caution": "Some of these results are doubtful; see the notes after them.", "structure": {"cell": {"a": 5.863, "b": 12.977, "c": 5.577, "beta": 106.54}, "sites": [["Na", "4e", 0.4155, 0.1163, 0.7312], ["Cd", "2a", 0, 0, 0], ["H", "4e", 0.0951, 0.2118, 0.9887], ["H", "4e", 0.3238, 0.163, 0.1727], ["S", "4e", 0.2392, 0.6178, 0.0826], ["O", "4e", 0.0036, 0.6659, 0.0244], ["O", "4e", 0.1973, 0.1502, 0.0159], ["O", "4e", 0.2477, 0.5408, 0.8855], ["O", "4e", 0.2922, 0.5615, 0.3265], ["O", "4e", 0.4296, 0.6942, 0.0948]], "relaxed_in": "r²SCAN", "starting_structure": "a measured one from the Crystallography Open Database"}, "values": {"conductivity_W_per_m_K": null}, "ground_state": {"method": "r²SCAN", "program": "dft", "energy_above_hull_meV_per_atom": 0, "magnetic_order": "none"}, "notes_on_the_results": {"notes": ["The conductivity isn't settled, since at 600 K the calculated widths of its phonons are on average 31.5% of their frequencies, counting none as over 100%, and we trust this perturbation theory only up to 8%. Without four-phonon scattering, whose calculated rates are unsure once they are so high, the mean width would be 11.5%. The fitted force constants give no imaginary phonon.", "The solution itself came to 1.06 W/(m K), as a mean over directions. That and the figures below may be far off, and count as no values. In our tests, crystals that were too anharmonic mostly came out at 0.4 to 0.9 times their measured conductivities, but CuI at 4 times. The force constants were fitted to the forces in 70 randomly displaced supercells, with Born charges found by perturbation theory with r²SCAN.", "By direction, the solution came to 1.06 W/(m K) along a, 1.02 along b and 0.97 along c, and its principal values are 0.83, 1.02 and 1.34. The lowest lies 31° from c.", "The heat capacity is 3.06 MJ/(m³ K). In displacements as large as classical thermal motion's, the cubic forces are 23% of the harmonic ones. The strongest bonds set that figure, which says little of a loosely held atom. Over all the modes, most of which carry little heat, the phonons' widths are on average 31.5% of their frequencies, and would be 11.5% without four-phonon scattering. Four-phonon collisions make 48% of the scattering of those that carry the heat.", "Half of the heat is carried by phonons below 58 cm⁻¹, and nine tenths below 1088, in a spectrum that reaches 3398 and whose widest gap runs from 1686 to 3299. Half is carried by free paths of over 0.45 nm, in modes that hold 1.5% of the heat capacity. Half is carried by phonons that are faster than 1.9 km/s, and half by those that live longer than 0.24 ps. These medians follow whichever modes still carry the heat, so more scattering can raise them.", "By frequency, in steps of 200 cm⁻¹ from zero, the shares of the heat are 72, 8, 3, 3, 0 and 12%, with 2% above 1200. By branch, counted from the lowest at each wavevector, the first 6 carry 18, 15, 5, 7, 7 and 2%, and the other 108 together 46%.", "These are the 8 modes with the largest shares of the heat on this mesh of 147 wavevectors, each with its number of equivalent wavevectors, its frequency, speed and lifetime, and their joint share: branch 4 at q = (1/7, 0, 0), ×2, 40 cm⁻¹, 4.3 km/s, 1.1 ps, 4.4%; branch 1 at q = (0, 0, 1/7), ×2, 18 cm⁻¹, 2.1 km/s, 3.9 ps, 3.7%; branch 2 at q = (0, 1/3, 0), ×2, 21 cm⁻¹, 2.2 km/s, 2.6 ps, 2.9%; branch 5 at q = (0, 1/3, 1/7), ×4, 49 cm⁻¹, 3.0 km/s, 0.81 ps, 2.7%; branch 2 at q = (0, 0, 1/7), ×2, 27 cm⁻¹, 3.0 km/s, 1.3 ps, 2.6%; branch 1 at q = (0, 1/3, 0), ×2, 16 cm⁻¹, 1.9 km/s, 2.4 ps, 2.1%; branch 2 at q = (1/7, 1/3, 0), ×4, 29 cm⁻¹, 2.5 km/s, 0.84 ps, 2.0%; branch 7 at q = (1/7, 1/3, −1/7), ×4, 65 cm⁻¹, 3.6 km/s, 0.36 ps, 1.7%. The modes nearest Γ also stand for the longer waves that the mesh misses, so their shares, and those of the lowest frequencies, depend on the mesh. The four-phonon rates are sampled at random, so the lifetime and share of a mode that is scattered mostly that way can be far off.", "It would be 16% higher without four-phonon scattering, the same with one isotope of each element, and the same by relaxation times, which treat every collision as resisting the flow. Tunnelling between modes gives 89% of it, or 0.95 W/(m K), which is left out of the shares of the heat above. In grains of 100 nm, whose walls scatter every phonon, it is 1.06 W/(m K), or 100% as much. That includes 0.95 W/(m K) of tunnelling, which was calculated again with the walls' scattering added to the modes' widths. Of the heat in those grains, tunnelling aside, half is carried below 59 cm⁻¹ and nine tenths below 1089, and the lowest three branches carry 37%. With tunnelling, the conductivity within such a grain is 1.06 W/(m K) along a, 1.02 along b and 0.96 along c. Tunnelling isn't calculated again for the mean values without four-phonon scattering and with one isotope of each element, but is held at 0.95 W/(m K).", "By the fitted force constants, the lowest optical mode at Γ is 33 cm⁻¹, with 33% of its kinetic energy on Cd, 31% on O (12% on O4 and 11% on O3) and 28% on Na; and the lowest mode of the waves that double the cell, at q = (0, 1/2, 0), is 24 cm⁻¹, with 40% of its kinetic energy on O, 33% on Cd, 16% on S and 11% on Na. Under 40 cm⁻¹ the fit can be off by tens of cm⁻¹, and can hide a weak instability. A mode can be low because its atoms are heavy, so these shares needn't show which atom is held most loosely.", "At 600 K its phonons are strongly damped. Heat then also shifts their frequencies, which is left out, and can change the value by a third or more. The widths and the four-phonon share may be too high, and the conductivity too low, since the crystal has stiff bonds, with phonons up to 3398 cm⁻¹, and where such bonds swing, as in a molecular ion, this method can overstate four-phonon scattering. Hydrogen's zero-point motion is large, and its effect on the force constants is left out. In our test, r²SCAN gave LiH 1.5 times its measured conductivity, and NaH 3 times a pressed pellet's.", "A separate calculation of its harmonic spectrum, by frozen waves, found no imaginary mode at its own wavevectors."]}, "run_times": {"this_property": ["Drawing of randomly displaced supercells: 5 s on 4 vCPUs (AMD EPYC).", "r²SCAN single point, 74 runs: from 6 s (114 atoms, 2 k-points) to 28 s (190 atoms, 6 k-points) on 16 vCPUs, summing to 17 min.", "r²SCAN DFPT permittivity and Born charges with their ground state (38 atoms, 24 k-points, further k-points of its own for the field's response): 31 s on 16 vCPUs (AMD EPYC).", "phono3py and FourPhonon, phonon Boltzmann transport with three-phonon scattering and randomly sampled four-phonon processes, after a fit of force constants to given forces (38 atoms, 147 three-phonon q-points): 19 min on 16 vCPUs (AMD EPYC).", "Together these used 9.6 vCPU-hours."]}}